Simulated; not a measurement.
{"formula": "TiCoIrSi", "space_group": "F-43m", "property": "relaxed structure and formation energy", "method": {"name": "r²SCAN", "program": "dft", "known_error": "On alloys and other crystals with few anions or none in our tests, it missed measured formation enthalpies by 0.05 eV per atom and volumes by 1.5% on average. Its competing phases and elements may have used any of our builds. Put on one zero, their energies agreed within 0.13 meV per atom in nine of ten, but about one magnetic run in fifty ended in another state."}, "notes": ["A learned potential took the relaxation's first steps, and DFT finished it. No distortion of lower symmetry was looked for, except any that an order of spins or orbitals brings, so the crystal may be unstable against one.", "The values with spin–orbit coupling rest on a further run, with no atom moved and the spins started along c. All the others leave it out.", "The hull is built from a list of measured and predicted phases of these elements, in the same method. Most of those were relaxed by a learned potential and then loosely by DFT, which in a few left the potential's cell as it was.", "In our tests the cohesive energies of 22 transition metals missed by 0.4 eV per atom on average, and a compound carries its elements' errors in proportion.", "Our list of phases has no other structure of this formula, so none was compared.", "r²SCAN puts the magnetic metals Cr, Fe and Co too low in energy beside many of their compounds, so one that has been made can seem unstable, most of all where that element is among its competing phases. In our tests, the formation energies of CoSb, Co₂P, Zr₂Co, HfCo₂, FeGe, FeSi and Cr₃Si lay about 0.1 to 0.2 eV per atom above measured ones, but those of Pt's alloys with Cr or Fe (CrPt₃, FePt, FePt₃ and Fe₃Pt) lay about as far below.", "r²SCAN can choose the wrong magnetic order, or give one to a crystal that really has none."], "caution": "Some of these results are doubtful; see the notes after them.", "structure": {"cell": {"a": 5.933}, "sites": [["Ti", "4a", 0, 0, 0], ["Co", "4c", 0.25, 0.25, 0.25], ["Ir", "4d", 0.75, 0.75, 0.75], ["Si", "4b", 0.5, 0.5, 0.5]], "relaxed_in": "r²SCAN", "before_relaxation": {"source": "a calculated one from the Open Quantum Materials Database", "space_group": "F-43m", "cell": {"a": 5.955}, "sites": [["Ti", "4a", 0, 0, 0], ["Co", "4c", 0.25, 0.25, 0.25], ["Ir", "4d", 0.75, 0.75, 0.75], ["Si", "4b", 0.5, 0.5, 0.5]]}}, "values": {"formation_energy_eV_per_atom": -0.793, "energy_above_hull_meV_per_atom": 24, "cohesive_energy_eV_per_atom": 6.09, "band_gap_eV": 0.22, "gap_is_direct": false, "least_direct_gap_eV": 1.05, "density_g_per_cm3": 10.4, "volume_Å3_per_atom": 13.06, "magnetic_order": "ferromagnetic", "kind_of_order_is_decided_in_this_method": true, "net_moment_μB_per_formula_unit": 2.0, "formation_energy_with_spin_orbit_eV_per_atom": -0.787, "band_gap_with_spin_orbit_eV": 0.24, "dimensions_of_bonding": 3, "is_polar": false, "nearest_neighbours_Å": {"Co–Si": 2.57, "Ti–Co": 2.57, "Ti–Ir": 2.57}, "neighbours": {"Ti": "4 Co at 2.57 Å, 4 Ir at 2.57 Å and 6 Si at 2.97 Å", "Co": "4 Si at 2.57 Å, 4 Ti at 2.57 Å and 6 Ir at 2.97 Å", "Ir": "4 Ti at 2.57 Å, 4 Si at 2.57 Å and 6 Co at 2.97 Å", "Si": "4 Co at 2.57 Å, 4 Ir at 2.57 Å and 6 Ti at 2.97 Å"}, "lowest_mixture_of_other_formulas": [{"formula": "Co2TiSi", "space_group": "Fm-3m", "share_of_atoms": 0.429, "formation_energy_eV_per_atom": -0.685, "structure_is_from": "the Materials Project"}, {"formula": "Ti2Ir5Si", "space_group": "Pbam", "share_of_atoms": 0.286, "formation_energy_eV_per_atom": -0.914, "structure_is_from": "Alexandria"}, {"formula": "TiIrSi", "space_group": "Pnma", "share_of_atoms": 0.214, "formation_energy_eV_per_atom": -1.068, "structure_is_from": "the Materials Project"}, {"formula": "CoSi", "space_group": "P2_13", "share_of_atoms": 0.071, "formation_energy_eV_per_atom": -0.479, "structure_is_from": "the Materials Project"}], "energy_above_that_mixture_meV_per_atom": 24}, "notes_on_the_results": {"notes": ["The formation energy is relative to ω-Ti (lower in r²SCAN than its usual form), ferromagnetic fcc Co (lower in r²SCAN than its usual form), fcc Ir and diamond Si.", "The band gap is indirect, from a point near k = (0.41, 0.41, 0.01) to X. Both edges of the gap belong to the majority spin. The least direct gap within one spin lies at a point near k = (0.61, 0.61, 0). Here k is in the reciprocal axes of the conventional cell.", "Calculated moments can open a gap as narrow as this crystal's in one that is really a metal, as r²SCAN's do in TaSe₂, though a real gap may also be wider."]}, "run_times": {"relaxation_and_ground_state": ["The learned potential PET-OMat, first guess at the structure, which DFT may not use (4 atoms): 6 s on 4 vCPUs (AMD EPYC).", "r²SCAN single point, 12 runs: from 5 s (4 atoms, 6×6×6 k-mesh, spin-polarised) to 36 s (16 atoms, 128 k-points, spin-polarised, light settings) on 4 vCPUs (Intel Xeon), summing to 3.5 min.", "r²SCAN relaxation (4 atoms, 7×7×7 k-mesh, spin-polarised, 4 steps): 11 s on 4 vCPUs (Intel Xeon).", "r²SCAN single point with band energies, 4 runs (4 atoms, spin-polarised): from 7 s (6×6×6 k-mesh, bands at 16 k-points) to 25 s (9×9×9 k-mesh, bands at 98 k-points) on 4 vCPUs (Intel Xeon), summing to 53 s.", "r²SCAN+SOC single point with band energies (4 atoms, 6×6×6 k-mesh, bands at 16 k-points): 12 s on 4 vCPUs (Intel Xeon).", "Together these used 19 vCPU-minutes."]}}